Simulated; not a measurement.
{"formula": "BiB2O4(OH)", "space_group": "P3_1", "property": "refractive index and optical absorption", "method": {"name": "r²SCAN by independent particles, moved to HSE06's gap, without excitons, local fields, phonons or spin–orbit coupling", "program": "dft", "known_error": "In our tests on 54 crystals with direct gaps over 1.2 eV, it missed the refractive index measured below the gap by 3% on average, while Abbe numbers were about a quarter too high, and absorption near the edge was often only half the measured."}, "notes": ["If p, d or f levels of Bi form a band edge, spin–orbit coupling mixes them, which can brighten a weak or forbidden transition, though not one that parity forbids.", "The onsets share the error of HSE06's gap. In our tests on 56 compounds of Tl, Pb or Bi, HSE06 without spin–orbit coupling missed the measured gap by 0.5 eV on average, and was usually too wide.", "The remaining notes are on the crystal's structure and ground state.", "With spin–orbit coupling a gap in r²SCAN is usually too narrow, so it needn't be nearer the real one than the gap without."], "caution": "Some of these results are doubtful; see the notes after them.", "values": {"refractive_index_at_long_wavelengths": 1.95, "electronic_permittivity": 3.79, "refractive_index_at_589_nm": 1.98, "refractive_index_at_589_nm_by_polarisation": {"across c": 1.98, "along c": 2.0}, "birefringence_at_long_wavelengths": 0.016, "birefringence_at_589_nm": 0.018, "abbe_number": 36, "onset_of_direct_absorption_at_1_per_μm_eV": 5.37, "onset_above_band_gap_eV": 0.23, "onset_of_direct_absorption_at_10_per_μm_eV": 5.65, "direct_absorption_at_589_nm_per_μm": 0, "efficiency_of_an_ideal_solar_cell_0.5_μm_thick_by_direct_absorption_percent": 0.0}, "structure": {"cell": {"a": 6.688, "c": 6.681}, "sites": [["Bi", "3a", 0.0505, 0.4328, 0], ["H", "3a", 0.5681, 0.2388, 1.0093], ["B", "3a", 0.1105, 0.103, 0.402], ["B", "3a", 0.3899, 0, 0.2156], ["O", "3a", 0.0125, 0.0677, 0.9293], ["O", "3a", 0.1335, 0.3353, 0.4081], ["O", "3a", 0.144, 0.5765, 0.6929], ["O", "3a", 0.3405, 0.1487, 0.3438], ["O", "3a", 0.5455, 0.3968, 0.7694]], "relaxed_in": "r²SCAN", "starting_structure": "a calculated one from the Materials Cloud three-dimensional crystals database, as copied in the data set Massive Atomic Diversity"}, "ground_state": {"method": "r²SCAN", "program": "dft", "energy_above_hull_meV_per_atom": 5, "magnetic_order": "none"}, "notes_on_the_results": {"notes": ["Every transition is moved up by 0.91 eV, which makes the least direct gap 5.37 eV, as in HSE06. The band gap in HSE06 is 5.14 eV, and without phonons nothing is absorbed between the two.", "The transition across r²SCAN's least direct gap, at L, is weak: its Kane energy 2|p|²/m is 0.48 eV, as a mean over polarisations (0.16 across c and 1.1 along c). The first transition at that point whose mean Kane energy is 1 eV or more lies 0.69 eV higher.", "The polarisations' onsets lie close together: their spread, from where one reaches 1 per μm to where all do, is 0.02 eV.", "Up to 12 eV, the mean ε₂, smoothed, has a peak of 5.8 at 7.4 eV.", "Spin–orbit coupling, which is left out, narrows the least direct gap by 0.92 eV, and may move the onsets by as much.", "The remaining notes are on the crystal's structure and ground state.", "Without spin–orbit coupling, a wide gap in r²SCAN of an oxide of Bi is typically within about 10% of the measured edge of absorption."]}, "run_times": {"this_property": ["HSE06 single point with band energies (27 atoms, 3×3×3 k-mesh, bands at 5 k-points): 34 s on 16 vCPUs (AMD EPYC).", "r²SCAN single point with independent-particle optics, 2 runs (27 atoms, 81 k-points): 28 s (1 k-point for the optics, 41 empty bands) and 6.1 min (65 empty bands) on 4 vCPUs (AMD EPYC).", "Together these used 35 vCPU-minutes."]}}